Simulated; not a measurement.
{"formula": "YPd5Al2", "space_group": "I4/mmm", "property": "optical response and colour of a metal", "method": {"name": "r²SCAN", "program": "dft", "known_error": "In our tests on 21 metals, its reflectance near 633 nm missed the measured one by 4 percentage points in the median, but by 19 to 28 in copper, TiN and AuAl₂, and in an earlier test by 38 in VN."}, "notes": ["The spectrum is that of independent particles, without local fields or spin–orbit coupling. The free electrons' damping isn't calculated, but taken as 0.1 eV. The transitions between bands are smeared by 0.1 eV, and their lifetimes, which would smooth peaks and dips, are left out.", "A reflectance is a flat surface's at normal incidence, and the colour is that of its mirror reflection in daylight. They and ε are means over polarisations. The film is free-standing and has that mean ε, and the sunlight is AM1.5G. The sphere is far smaller than the wavelength, and a value for a range is a mean over photon energy. The dip is the lowest clear local minimum from 390 to 750 nm, and its place is only rough.", "The lowest plasmon is taken as the first energy at which ε₁ rises through zero with an ε₂ under 2, or under 5 if that zero is sharp."], "structure": {"cell": {"a": 4.111, "c": 14.867}, "sites": [["Y", "2a", 0, 0, 0], ["Pd", "2b", 0, 0, 0.5], ["Pd", "8g", 0, 0.5, 0.1448], ["Al", "4e", 0, 0, 0.2533]], "relaxed_in": "r²SCAN", "starting_structure": "a calculated one from the Materials Project"}, "values": {"unscreened_plasma_energy_of_free_electrons_eV": 4.08, "least_unscreened_plasma_energy_over_polarisations_eV": 3.23, "polarisation_of_plasmon_and_onset": "across c", "lowest_plasmon_eV": null, "interband_onset_eV": null, "reflectance_percent": {"450 nm": 51, "550 nm": 47, "633 nm": 47, "650 nm": 48}, "permittivity_at_633_nm": {"ε1": 2.2, "ε2": 15}, "dip_in_reflectance": {"wavelength_nm": 580, "reflectance_percent": 45}, "interband_ε2": {"0.5 eV": 41, "0.75 eV": 23, "1 eV": 23, "1.25 eV": 23, "1.5 eV": 31, "2 eV": 15, "3 eV": 17, "5 eV": 6.7}, "colour_CIELAB": {"L*": 74, "a*": 0, "b*": -4, "C*": 4}, "sunlight_absorbed_by_an_opaque_piece_percent": 46, "daylight_through_a_10_nm_film_percent": 26, "width_of_hyperbolic_range_eV": 0.0, "absorption_of_a_small_sphere_in_water_um2_per_um3": {"400 to 700 nm": 14, "700 to 1350 nm": 5.5}, "mean_interband_ε2_from_800_to_2500_nm": 26}, "ground_state": {"method": "r²SCAN", "program": "dft", "energy_above_hull_meV_per_atom": 0, "magnetic_order": "none"}, "notes_on_the_results": {"notes": ["The free electrons' plasma energy is 4.08 eV (4.4 across c and 3.2 along c). The plasmon is given for light polarised across c, where the crystal conducts best. That polarisation's ε₁ first rises through zero at 1.08 eV, but with an ε₂ of 16 that is too damped to count as a plasmon. That polarisation has no plasmon up to 24 eV.", "Up to 8 eV, the mean ε₂ of the transitions between bands has local peaks of 41 at 0.5 eV, 31 at 1.5 eV and 19 at 2.4 eV. For light polarised across c, the ε₂ of the transitions between bands is already over 1 at 0.3 eV, the lowest energy that is looked at, so no onset is given.", "At 633 nm, depending on the polarisation, it reflects 46% across c and 49% along c, a contrast of 3 points.", "The absorption of a small sphere of it in water has no strong, clear peak between 0.5 and 5 eV, but rises to 69 μm² per μm³ by 5 eV. The sphere's plasmon needs ε₁ near −3.5 and a small ε₂.", "From 0.47 eV to 1.07 eV, ε₁ is negative for one polarisation and positive for another, and that is the widest of several such stretches. But to count as hyperbolic it has to be larger in size than ε₂ in both, and no such range is 0.05 eV wide. Within that stretch it comes nearest at 0.84 eV, where ε is −14 + 20i across c and 20 + 30i along c."]}, "run_times": {"this_property": ["r²SCAN single point with independent-particle optics (8 atoms, 512 k-points, 69 empty bands): 7.0 min on 4 vCPUs (AMD EPYC)."]}}